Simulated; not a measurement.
{"reaction": "[La(OtBu)3]2 → 2 La(OtBu)3", "what": "Splitting the dimer of tris(tert-butoxo)lanthanum, in the gas", "ligands": {"OtBu": "tert-butoxo"}, "about": "Each species is calculated as one uncharged molecule in vacuum, in its lowest form found, whatever its form in a real solid, liquid or vapour. Molecules are chosen to fill series, and some have never been made.", "series": ["Splitting the dimer of M(OtBu)3, in the gas", "Splitting the dimer of LaZ3, in the gas"], "method": {"program": "The DFT code, in Gaussian basis sets, with all electrons and scalar relativity (X2C).", "structures": "Shapes, conformers and spins were searched with the learned potential OrbMol-v2. The lowest few of each spin were then relaxed in PBE0-D3(BJ), which also gave the harmonic vibrations. That used x2c-TZVPPall on C and H, and the energies' basis on other atoms.", "energies": "Single points on those structures, each with a search for lower electronic states, in x2c-TZVPPall (quadruple zeta from K on) with added diffuse functions, and with no counterpoise correction. Open shells are unrestricted, and so is a singlet where that lowers it. Each species has the spin that is lowest in ωB97M-V, which is the main method. ωB97M(2) is a double hybrid.", "thermal_terms": "An ideal gas at 1 bar, of rigid rotors with PBE0-D3(BJ)'s unscaled harmonic vibrations. The entropy of modes under about 100 cm⁻¹ is damped by Grimme's formula. Only one conformer counts, so entropies and free energies of floppy molecules are rough. All the methods share these terms, and the spin–orbit shift.", "charges_and_bond_orders": "Intrinsic charges and spin populations come from the DFT code's own form of intrinsic atomic orbitals, and bond orders are Wiberg–Mayer indices in similar orbitals.", "spin_orbit_coupling": "Its shift is that of self-consistent two-component PBE0, in a triple-zeta basis with spin–orbit core potentials on heavy atoms. A light degenerate radical has its first-order lowering instead, and a free F, Cl or Br atom has its hydride's shift plus that lowering (an atom's from the DFT code's built-in PBE atom)."}, "check_against_measurements": "This reaction counts as unchecked, as the check had too few cases like it. On 20 measured enthalpies of splitting dimers (halides of Li, Na, K, Al, Ga, In, Sn and Fe, and Al2Me6), ωB97M-V is off by a mean of 5 kJ/mol (3.1%), and passes the marks that were set beforehand.", "check_of_the_search": "Of 139 random reactions that were searched again, with 2.5 times the effort and other random starts, 0 of 263 species and 2 of 32 saddles came out over 4 kJ/mol lower. The largest fall in a barrier was 41 kJ/mol (13%). The reaction enthalpies moved by a mean of 0.1 kJ/mol (0.04%). That leaves out 1 whose repeat hadn't ended.", "products_less_reactants": {"enthalpy_at_298_K_kJ_per_mol": {"ωB97M-V": 245.3, "PBE0-D3(BJ)": 229.8, "r²SCAN-D4": 219.2, "ωB97M(2)": 247.3}, "agreement": "The 4 values agree on its sign. They span 28 kJ/mol, or 11% of ωB97M-V's.", "its_parts_kJ_per_mol": {"ωB97M-V electronic energy": 249.7, "spin–orbit shift": -0.5, "PBE0-D3(BJ) zero-point energy": -1.6, "heating to 298 K": -2.4}, "PBE0-D3(BJ)_entropy_at_298_K_J_per_mol_K": 198, "ωB97M-V_Gibbs_energy_at_1_bar_kJ_per_mol": {"298 K": 186, "500 K": 142, "700 K": 98}, "D3(BJ)_dispersion's_part_of_PBE0's_value_kJ_per_mol": 44.5}, "ceilings_on_the_rate": {"method": "A rough ceiling, as no path was searched: the equilibrium constant, times the rate at which the two products would rejoin if every collision of hard spheres 5 Å across did so, and at most kT/h. A barrier to rejoining, a change of spin or the need to line up makes the real rate lower, perhaps by powers of ten. It's the forward rate alone, in the high-pressure limit, so a small molecule at a reactor's pressure can be far slower, and a surface far faster. The rates aren't checked against measurements, and an error of 10 kJ/mol changes one 8-fold at 300 °C. The methods share their entropies, whose error can be tenfold too, and isn't in the spread.", "200 °C": {"log10_of_the_rate_per_s": {"ωB97M-V": -7.2, "PBE0-D3(BJ)": -5.5, "r²SCAN-D4": -4.3, "ωB97M(2)": -7.4}, "spread_across_methods_in_powers_of_ten": 3.1, "in_ωB97M-V": {"set_by": "the products' parting", "ΔH_kJ_per_mol": 242, "log10_of_the_prefactor_of_exp(−ΔH/RT)_per_s": 19.6}}, "300 °C": {"log10_of_the_rate_per_s": {"ωB97M-V": -2.4, "PBE0-D3(BJ)": -1.0, "r²SCAN-D4": 0.0, "ωB97M(2)": -2.6}, "spread_across_methods_in_powers_of_ten": 2.6, "in_ωB97M-V": {"set_by": "the products' parting", "ΔH_kJ_per_mol": 241, "log10_of_the_prefactor_of_exp(−ΔH/RT)_per_s": 19.5}}, "400 °C": {"log10_of_the_rate_per_s": {"ωB97M-V": 1.0, "PBE0-D3(BJ)": 2.2, "r²SCAN-D4": 3.0, "ωB97M(2)": 0.8}, "spread_across_methods_in_powers_of_ten": 2.2, "in_ωB97M-V": {"set_by": "the products' parting", "ΔH_kJ_per_mol": 239, "log10_of_the_prefactor_of_exp(−ΔH/RT)_per_s": 19.5}}}, "species": [{"species": "[La(OtBu)3]2", "name": "tris(tert-butoxo)lanthanum dimer", "formula": "C24H54La2O6", "spin": "singlet", "starts_relaxed": {"by the learned potential": 96, "by DFT, until clearly higher": 4}, "in_PBE0-D3(BJ)": {"bonds_to_the_centre": [{"ligand": "OtBu", "count": 2, "binds": "bridging", "distances_Å": {"La–O": [2.392, 2.42]}, "sum_of_those_bonds'_orders": 0.96, "ligand's_intrinsic_charge_e": -0.39}, {"ligand": "OtBu", "count": 4, "distances_Å": {"La–O": 2.159}, "bond_order": 0.96, "relaxed_force_constant_N_per_m": 222, "ligand's_intrinsic_charge_e": -0.42}], "angles_degrees": {"O–La–O": [74, 110, 116, 117, 121]}, "distance_between_the_centres_Å": 3.813, "bond_order_between_the_centres": 0.0, "centre's_charge_e": {"intrinsic": 1.22, "Bader": 2.19}, "dipole_moment_D": 0.63, "highest_filled_level_eV": -6.92, "orbital_gap_eV": 6.27, "zero_point_energy_kJ_per_mol": 1964.4, "entropy_at_298_K_J_per_mol_K": 1165, "strongest_harmonic_infrared_bands_[cm⁻¹,km/mol]": [[1021, 893], [1230, 680], [1241, 308], [3037, 292], [3124, 706]], "atoms_Å": "La 0.000 0.000 0.000; C 0.633 2.968 -1.064; C 0.290 2.337 -2.413; C -0.941 3.020 -2.997; C 1.478 2.467 -3.358; O 0.007 0.965 -2.219; H -0.218 2.899 -0.375; H 1.511 2.486 -0.618; H 0.870 4.028 -1.163; H -0.772 4.088 -3.151; H -1.794 2.895 -2.328; H -1.203 2.581 -3.964; H 1.248 2.012 -4.325; H 2.348 1.956 -2.943; H 1.739 3.513 -3.533; C 3.973 0.956 1.344; C 3.116 -0.258 1.692; C 2.824 -0.279 3.189; C 3.837 -1.538 1.282; O 1.910 -0.174 0.991; H 4.164 0.982 0.269; H 4.933 0.935 1.865; H 3.451 1.874 1.624; H 3.742 -0.342 3.778; H 2.198 -1.139 3.436; H 2.289 0.628 3.479; H 4.792 -1.648 1.801; H 4.025 -1.532 0.207; H 3.217 -2.407 1.517; C -4.964 -1.565 -4.436; C -4.241 -0.232 -4.268; C -4.739 0.475 -3.011; C -4.476 0.648 -5.491; O -2.872 -0.473 -4.136; H -4.785 -2.199 -3.565; H -4.589 -2.083 -5.321; H -6.042 -1.427 -4.546; H -4.550 -0.146 -2.132; H -5.811 0.685 -3.060; H -4.209 1.422 -2.881; H -4.095 0.153 -6.386; H -5.537 0.861 -5.637; H -3.947 1.597 -5.373; La -0.800 -0.776 -3.647; C 1.227 -3.454 -6.314; C 1.341 -1.934 -6.235; C 0.876 -1.309 -7.547; C 2.785 -1.534 -5.949; O 0.529 -1.473 -5.196; H 1.542 -3.900 -5.368; H 0.191 -3.741 -6.503; H 1.850 -3.864 -7.112; H 1.482 -1.646 -8.391; H 0.946 -0.220 -7.487; H -0.165 -1.575 -7.740; H 2.863 -0.448 -5.871; H 3.462 -1.874 -6.737; H 3.111 -1.969 -5.002; C -3.928 -0.077 1.619; C -2.948 1.092 1.635; C -2.704 1.551 3.069; C -3.503 2.244 0.802; O -1.738 0.673 1.076; H -4.087 -0.416 0.592; H -3.526 -0.910 2.199; H -4.896 0.200 2.042; H -3.627 1.887 3.547; H -2.287 0.731 3.657; H -1.989 2.376 3.080; H -2.794 3.075 0.796; H -4.454 2.608 1.198; H -3.661 1.917 -0.228; C -2.275 -3.493 -1.399; C -0.854 -3.104 -1.009; C -0.726 -3.092 0.514; C 0.153 -4.080 -1.603; O -0.581 -1.806 -1.501; H -2.385 -3.514 -2.487; H -2.987 -2.767 -1.001; H -2.538 -4.482 -1.021; H 0.292 -2.818 0.818; H -0.929 -4.073 0.944; H -1.446 -2.395 0.959; H -0.016 -5.098 -1.246; H 0.079 -4.088 -2.694; H 1.169 -3.783 -1.336"}}, {"species": "La(OtBu)3", "name": "tris(tert-butoxo)lanthanum", "formula": "C12H27LaO3", "spin": "singlet", "starts_relaxed": {"by the learned potential": 48, "by DFT, until clearly higher": 2}, "in_PBE0-D3(BJ)": {"bonds_to_the_centre": [{"ligand": "OtBu", "count": 3, "distances_Å": {"La–O": 2.14}, "bond_order": 1.01, "relaxed_force_constant_N_per_m": 230, "ligand's_intrinsic_charge_e": -0.4}], "angles_degrees": {"O–La–O": [110]}, "centre's_charge_e": {"intrinsic": 1.21, "Bader": 2.14}, "dipole_moment_D": 2.92, "highest_filled_level_eV": -6.99, "orbital_gap_eV": 5.81, "zero_point_energy_kJ_per_mol": 981.4, "entropy_at_298_K_J_per_mol_K": 681, "strongest_harmonic_infrared_bands_[cm⁻¹,km/mol]": [[497, 208], [1014, 779], [1225, 557], [3123, 186], [3126, 376]], "atoms_Å": "La 0.000 0.000 0.000; C 1.110 -1.975 -3.789; C 1.623 -2.040 -2.355; C 3.057 -1.524 -2.291; C 1.560 -3.474 -1.840; O 0.813 -1.231 -1.550; H 0.075 -2.323 -3.832; H 1.142 -0.945 -4.151; H 1.710 -2.595 -4.459; H 3.423 -1.564 -1.262; H 3.097 -0.486 -2.627; H 3.727 -2.118 -2.917; H 0.530 -3.837 -1.870; H 1.906 -3.515 -0.806; H 2.180 -4.145 -2.440; C -1.255 -2.498 3.428; C 0.057 -1.869 2.973; C 1.074 -2.959 2.647; C 0.603 -0.950 4.061; O -0.181 -1.113 1.819; H -1.990 -1.719 3.640; H -1.653 -3.143 2.642; H -1.119 -3.098 4.331; H 1.286 -3.584 3.518; H 2.011 -2.509 2.312; H 0.695 -3.597 1.847; H 1.529 -0.479 3.724; H 0.809 -1.498 4.983; H -0.119 -0.161 4.282; C 3.337 2.514 -0.490; C 2.258 2.635 0.581; C 1.671 4.042 0.575; C 2.845 2.319 1.953; O 1.235 1.721 0.303; H 3.744 1.500 -0.499; H 4.157 3.214 -0.315; H 2.912 2.719 -1.475; H 0.887 4.123 1.331; H 1.233 4.260 -0.401; H 2.433 4.795 0.787; H 3.640 3.018 2.220; H 3.259 1.309 1.960; H 2.065 2.373 2.716"}}], "notes_on_the_results": {"remarks": ["The dimer is bridged by 2 OtBu."]}, "run_times": ["search over shapes, conformers and spins, with the learned potential OrbMol-v2, 2 runs (43 to 86 atoms): 413 to 4,844 s each on 4 vCPUs (AMD EPYC).", "PBE0-D3(BJ) relaxations and vibrations, in the DFT code (86 atoms): 401 s on one H200.", "single points in four functionals, with PBE0's charges and bond orders, in the DFT code (86 atoms): 81 s on one H200.", "PBE0-D3(BJ) relaxations and vibrations, in the DFT code (43 atoms): 1,210 s on 16 vCPUs (AMD EPYC).", "single points in four functionals, with PBE0's charges and bond orders, in the DFT code (43 atoms): 382 s on 16 vCPUs (AMD EPYC).", "PBE0 single points without and with spin–orbit coupling, in the DFT code (86 atoms): 92 s on 32 vCPUs (AMD EPYC).", "PBE0 single points without and with spin–orbit coupling, in the DFT code (43 atoms): 47 s on 16 vCPUs (AMD EPYC)."]}